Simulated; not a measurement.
{"formula": "La2Pd3Ga4Al", "space_group": "P-4m2", "property": "plasma frequency and Fermi velocity", "method": {"name": "r²SCAN", "program": "The DFT code and BoltzTraP2 26.3.1", "known_error": "In our tests on 28 metals, its plasma frequencies missed the measured ones by 13% in the median and were mostly too high, most of all in the magnets Fe and FeSn, at 1.7 and 2.6 times the measured."}, "notes": ["BoltzTraP2 interpolated the bands from 1650 irreducible k-points. The sums over the Fermi surface are at 300 K, without spin–orbit coupling. The plasma frequency is Drude's, unscreened. All electrons are taken to have one mean free path λ, which isn't calculated. Correlations that make electrons heavier are left out."], "values": {"plasma_frequency_eV": 4.21, "rms_fermi_velocity_1e5_m_per_s": 5.21, "resistivity_times_mean_free_path_1e-16_ohm_m2": 15.3, "lowest_plasma_frequency_eV": 2.79, "highest_plasma_frequency_eV": 4.76, "resistivity_times_mean_free_path_along_best_axis_1e-16_ohm_m2": 12.0, "resistivity_times_mean_free_path_along_worst_axis_1e-16_ohm_m2": 34.1}, "structure": {"cell": {"a": 4.308, "c": 10.654}, "sites": [["La", "2g", 0, 0.5, 0.2551], ["Pd", "1a", 0, 0, 0], ["Pd", "2g", 0, 0.5, 0.6268], ["Ga", "1c", 0.5, 0.5, 0.5], ["Ga", "1d", 0, 0, 0.5], ["Ga", "2g", 0, 0.5, 0.863], ["Al", "1b", 0.5, 0.5, 0]], "relaxed_in": "r²SCAN", "starting_structure": "a calculated one from the Alexandria database"}, "ground_state": {"method": "r²SCAN", "program": "dft", "energy_above_hull_meV_per_atom": 47, "magnetic_order": "none"}, "notes_on_the_results": {"notes": ["The plasma frequency is 4.76 eV in the ab plane and 2.79 along c, with a root mean square of 4.21. On their own k-mesh, these sums have 0.49 states per eV and atom at the Fermi level.", "The resistivity times λ is 12.0 × 10⁻¹⁶ Ω m² in the ab plane and 34.1 along c, with a harmonic mean of 15.3."]}, "run_times": {"this_property": ["r²SCAN single point with band energies (10 atoms, 256 k-points, bands at 50 k-points): 28 s on 4 vCPUs (AMD EPYC).", "r²SCAN single point with band energies, 9 runs (10 atoms, 256 k-points): from 13 s (bands at 115 k-points) to 41 s (bands at 825 k-points) on 16 vCPUs (AMD EPYC), summing to 4.3 min.", "BoltzTraP2, band interpolation and Boltzmann transport, 5 runs (10 atoms): from 5 s (8 bands, 252 irreducible k-points) to 43 s (8 bands, 1,650 irreducible k-points) on 4 vCPUs, summing to 81 s.", "Together these used 76 vCPU-minutes."]}}